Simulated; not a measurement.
{"subject": "Diffusion of one Re adatom on V(110)", "series": ["Adatoms on V(110), in which the adatom changes", "Re adatoms on metals' bcc (110) faces, in which the substrate's metal changes"], "substrate": "The cell has V₆₄ and one adatom, in 10.25 × 10.25 Å at 109°, and is 21.7 Å high. It was cut from the bcc crystal (a = 2.959 Å in PBEsol), with close-packed rows along x, and its lowest 32 atoms are held. The clean slab was relaxed in each semilocal method, also from one random shake, which found nothing lower by over 0.02 eV. No other reconstruction was tried, whatever the real face does.", "method": {"PBEsol": "Plane-wave PAW in the DFT code, with a cutoff of 420 eV (the middle of a smooth one), 3 × 3 k-points centred on Γ, Gaussian smearing of 0.15 eV extrapolated to zero, and a dipole correction. Sites and saddles were run without spin, unless a test of each found a lower magnetic state. Each site and saddle is converged to 0.03 eV/Å on DFT's own forces, and each saddle's DFT curvature along its path is negative or nearly zero, unless a doubt says otherwise. Forces had an SCF tolerance of 1e-6 eV an atom, which is looser than the default. Each energy had the default, and the program's search for lower electronic states. In a magnetic slab that search keeps the order of the slab's moments.", "r²SCAN+rVV10": "Converged in the same way at its own lattice constant (+0.6%), with a cutoff of 450 eV. Its points began at PBEsol's, and it had no search of its own for other sites or paths.", "RPBE": "Converged in the same way at its own lattice constant (+2.1%), with a cutoff of 420 eV. Its points began at PBEsol's, and it had no search of its own for other sites or paths.", "search": "The learned potential PET-OMat-S v1.0.0 and then PET-OMAD-S v1.0.0, corrected to this case's 11 PBEsol points, proposed the structures. From 6 unlike places it found 1 site and traced 2 paths between sites, and 1 exchange with one surface atom, of which DFT followed the lowest if it came within about 0.6 eV of the hops. Every energy here is DFT's, but which sites a saddle joins, and the stability of each point in other directions, rest on that corrected potential. An exchange that DFT didn't follow can still end far below the adatom's lowest site.", "left_out": "The energies have no zero-point or thermal part, and no spin–orbit coupling. The cell is neutral, and the surface has no defects but those named."}, "known_errors": ["Against 87 measured barriers on flat faces, mostly of metals, r²SCAN+rVV10's median error is 26% (0.08 eV), more often too high than too low, which misses our mark of 20%. Between cases that share an adatom or a substrate and differ by over 0.1 eV, it has the right order in 169 of 186 pairs, with a mean error of 47% of the mean difference. The measurements have errors too, and those of different laboratories sometimes differ severalfold. On the 67 that all three have, the median errors are 25% in r²SCAN+rVV10, 26% in PBEsol and 19% in RPBE.", "Against 26 measured adsorption energies of metal atoms, nearly all on metals, r²SCAN+rVV10's median error is 26% (0.53 eV; always guessing the measured median gives 15%), and it binds too strongly in 21. That misses our mark of 10%.", "A harder search from other starts, begun on another potential, was made for 24 random cases of this sort. It changed none of 31 barriers by over 0.03 eV, and 2 more had a value in only one of the searches. Rearranged structures are only met by chance, and it met one over 0.1 eV below the usual search's lowest in 1 of those cases. In one its lowest site was 1.6 eV (20%) higher.", "In 15 random cases on flat metals, two more layers with a finer k-mesh and more vacuum changed barriers by a mean of 0.01 eV (2% of their mean size) and at most 0.03 eV, and adsorption energies by a mean of 0.04 eV (1% or less of their mean size) and at most 0.14 eV. In 1 case the larger cell gave no barrier. In one more the two cells' lowest sites were unlike structures, 2.8 eV apart.", "In 11 random cases on flat metals, a wider cell changed barriers by a mean of 0.01 eV (3% of their mean size) and at most 0.07 eV, and adsorption energies by a mean of 0.04 eV (1% of their mean size) and at most 0.11 eV. In one more the two cells' lowest sites were unlike structures, 1.1 eV apart."], "meanings": "An adsorption energy is from the clean slab and the free atom, and is negative where the atom binds. A barrier for hopping is the highest saddle on the lowest route that was found from the adatom's lowest site to a copy of it, less that site's energy. A structure counts as rearranged, and not as a site, if an atom of the slab has left its place, or if the adatom lies over 2 Å below where it would touch the slab from above (by covalent radii).", "doubts": ["Some of these results are doubtful; see the notes after them."], "energies_eV": {"barrier for hopping, in the easiest direction": {"PBEsol": 0.429, "r²SCAN+rVV10": 0.475, "RPBE": 0.428}, "adsorption energy": {"PBEsol": -7.573, "r²SCAN+rVV10": -6.638, "RPBE": -6.198}}, "agreement_between_methods": ["The barrier for hopping spans 0.047 eV among these 3 methods, or 11% of their mean size.", "The adsorption energy spans 1.375 eV among these 3 methods, or 20% of their mean size.", "They agree on the sign of each energy that more than one of them gives."], "rates_per_second": {"about": "At 25, 100, 250 and 400 °C, for crossing one copy of that saddle from the site that its barrier counts from, by transition-state theory with no tunnelling or recrossing. Every method takes PBEsol's prefactors, which treat the adatom alone, on a held slab, as a quantum harmonic oscillator. The prefactors haven't been checked against measurements, and an error of 0.1 eV in a barrier changes a rate 49-fold at 25 °C and 5.6-fold at 400 °C.", "hopping, in the easiest direction": {"prefactor": "1.6e12, 1.6e12, 1.6e12, 1.6e12 (from vibrations of 1.6, 3.2 and 5.5 THz at the site, and 3.1 and 5.6 THz across the saddle)", "PBEsol": "9.0e4, 2.6e6, 1.2e8, 9.9e8", "r²SCAN+rVV10": "1.5e4, 6.2e5, 4.3e7, 4.5e8", "RPBE": "9.4e4, 2.7e6, 1.2e8, 1.0e9", "fastest_over_slowest": "6.2, 4.3, 2.8, 2.2"}}, "routes_in_PBEsol": {"barrier for hopping, in the easiest direction": "Routes of this height span the whole plane. On the corrected potential one of them has 1 move, of 2.6 Å, and advances by (-0.8, 2.4) Å."}, "sites_and_saddles_in_PBEsol": {"lowest site": {"place": "a long bridge (the lattice's own site)", "nearest_neighbours_A": "2 V at 2.26, 2 V at 2.57", "height_over_the_clean_slab's_outermost_atom_A": 1.59, "most_displaced_atom_of_the_slab": "V, by 0.13 Å", "adatom's_Bader_charge_e": -0.85, "adatom's_Hirshfeld_moment_muB": 0.0, "change_in_the_work_function_eV": -0.27, "atoms_around_the_adatom_A": "Re 0.00 0.00 0.00; V -0.88 -1.25 -1.66; V 0.88 1.25 -1.66; V 1.72 -1.22 -1.46; V -1.72 1.22 -1.46; V 0.00 0.00 -3.66; V 3.45 1.16 -1.55; V 0.06 -3.64 -1.55; V -3.45 -1.16 -1.55; V -0.06 3.64 -1.55"}, "saddle of the hop": {"energy_over_the_lowest_site_eV": 0.429, "place": "a short bridge", "nearest_neighbours_A": "2 V at 2.22", "height_over_the_clean_slab's_outermost_atom_A": 1.64, "most_displaced_atom_of_the_slab": "V, by 0.21 Å", "adatom's_Bader_charge_e": -0.81, "adatom's_Hirshfeld_moment_muB": 0.0, "change_in_the_work_function_eV": -0.27, "adatom's_rough_share_of_the_motion_along_the_path": 0.87, "atoms_around_the_adatom_A": "Re 0.00 0.00 0.00; V 1.42 -0.04 -1.71; V -1.42 0.05 -1.70; V -0.36 -2.26 -1.51; V 0.36 2.26 -1.51; V 2.21 -2.48 -1.60; V -2.21 2.48 -1.60; V 0.41 -1.24 -3.65; V -0.42 1.24 -3.65; V 2.90 2.42 -1.59; V -2.91 -2.42 -1.59"}}, "clean_surface": {"work_function_eV": {"PBEsol": 4.88, "r²SCAN+rVV10": 4.93, "RPBE": 4.61}, "top_layer's_d_band_centre_from_the_Fermi_level_eV": {"PBEsol": {"V": 0.76}}, "largest_Hirshfeld_moment_of_an_atom_muB": {"PBEsol": 0.0, "r²SCAN+rVV10": 1.69, "RPBE": 0.61}}, "free_atom": {"moment_muB": {"PBEsol": 5.0, "r²SCAN+rVV10": 5.0, "RPBE": 5.0}}, "notes_on_the_results": {"doubts": ["The clean slab is magnetic in r²SCAN+rVV10 (up to 1.69 μB on an atom) and RPBE (up to 0.61 μB on an atom), but not in PBEsol. That magnetism may be an error of the functional, which its values then carry."]}, "run_times": ["r²SCAN+rVV10 relaxation of a bulk metal in the DFT code (1 atoms): 10 s on 8 vCPUs (AMD EPYC).", "r²SCAN+rVV10 relaxation of a clean slab (64 atoms): 3,314 s on 16 vCPUs (AMD EPYC).", "PBEsol relaxation of a bulk metal in the DFT code (1 atoms): 11 s on 8 vCPUs (AMD EPYC).", "PBEsol relaxation of a clean slab, 2 runs (64 atoms): 143 to 254 s each on 16 vCPUs (AMD EPYC).", "search for sites and paths on the learned potential PET-OMat-S v1.0.0 (65 atoms): 89 s on 8 vCPUs (Intel Xeon).", "PBEsol single points that steer the search in the DFT code, 3 runs (65 atoms): 14 to 19 s each on one H100.", "search for sites and paths on the learned potential PET-OMAD-S v1.0.0, corrected to the DFT points so far, 2 runs (65 atoms): 122 to 306 s each on 8 vCPUs (AMD EPYC, Intel Xeon).", "PBEsol points that settle a minimum, and its search for lower states, in the DFT code (65 atoms): 36 s on one H100.", "PBEsol points that settle a saddle, and its search for lower states, in the DFT code (65 atoms): 57 s on one H100.", "PBEsol single point of a clean slab, with the search for lower states, in the DFT code (64 atoms): 211 s on 16 vCPUs (AMD EPYC).", "PBEsol states of a free atom in the DFT code (1 atoms): 11 s on 8 vCPUs (AMD EPYC).", "PBEsol single points for the adatom's vibrations in the DFT code, 2 runs (65 atoms): 19 to 21 s each on one H100.", "r²SCAN+rVV10 single point of a clean slab, with the search for lower states, in the DFT code (64 atoms): 367 s on 16 vCPUs (AMD EPYC).", "r²SCAN+rVV10 states of a free atom in the DFT code (1 atoms): 34 s on 8 vCPUs (AMD EPYC).", "r²SCAN+rVV10 points that settle a minimum, and its search for lower states, in the DFT code (65 atoms): 62 s on one H100.", "r²SCAN+rVV10 points that settle a saddle, and its search for lower states, in the DFT code (65 atoms): 102 s on one H100.", "RPBE relaxation of a bulk metal in the DFT code (1 atoms): 10 s on 8 vCPUs (AMD EPYC).", "RPBE relaxation of a clean slab, 2 runs (64 atoms): 353 to 383 s each on 16 vCPUs (AMD EPYC).", "RPBE single point of a clean slab, with the search for lower states, in the DFT code (64 atoms): 347 s on 16 vCPUs (AMD EPYC).", "RPBE states of a free atom in the DFT code (1 atoms): 10 s on 8 vCPUs (AMD EPYC).", "RPBE points that settle a minimum, and its search for lower states, in the DFT code (65 atoms): 57 s on one H100.", "RPBE points that settle a saddle, and its search for lower states, in the DFT code (65 atoms): 53 s on one H100."]}